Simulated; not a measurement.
{"formula": "LiLa2NpS6", "space_group": "P2_1/c", "property": "relaxed structure and formation energy", "method": {"name": "r²SCAN", "program": "dft", "known_error": "On compounds of Pa to Cm in our tests, with or without rVV10, it missed over 50 measured formation enthalpies by 0.07 to 0.08 eV per atom and 147 volumes by 2.2% on average."}, "notes": ["A learned potential took the relaxation's first steps, and DFT finished it. No distortion of lower symmetry was looked for, except any that an order of spins or orbitals brings, so the crystal may be unstable against one.", "The values with spin–orbit coupling rest on a further run, with no atom moved and the spins started along c. All the others leave it out. With Pa to Cm we haven't tested the coupling's effect on the formation energy against measurement, and it can differ much between functionals and between programs.", "The hull is built from a list of measured and predicted phases of these elements, in the same method. Most of those were relaxed by a learned potential and then loosely by DFT, which in a few left the potential's cell as it was.", "In our tests the cohesive energies of Th to Cm missed by up to 1 eV per atom.", "A label such as S1 counts that element's sites, in the structure's order.", "The formation energy is relative to bcc Li, double hcp La, α-Np and orthorhombic S₈.", "Our list of phases has no other structure of this formula, so none was compared.", "A partly filled 5f shell has several states in r²SCAN, and a calculation can end in one that is up to 0.1 eV per atom above the lowest, with another gap and another ranking of the magnetic orders.", "The moments on neptunium are the spins alone, without the orbital moment, which opposes the spin and is usually as large or larger. The real moments on neptunium, and their order, may be quite different, or they may vanish.", "Neptunium has no stable isotope, so this crystal is radioactive.", "r²SCAN can choose the wrong magnetic order, or give one to a crystal that really has none."], "caution": "Some of these results are doubtful; see the notes after them.", "structure": {"cell": {"a": 6.699, "b": 7.345, "c": 11.487, "beta": 123.41}, "sites": [["Li", "2a", 0, 0, 0], ["La", "4e", 0.211, 0.0937, 0.7464], ["Np", "2d", 0.5, 0, 0.5], ["S", "4e", 0.1257, 0.1814, 0.4432], ["S", "4e", 0.2574, 0.6925, 0.437], ["S", "4e", 0.3758, 0.0393, 0.2471]], "relaxed_in": "r²SCAN", "before_relaxation": {"source": "a calculated one from the Alexandria database", "space_group": "P2_1/c", "cell": {"a": 6.67, "b": 7.333, "c": 11.493, "beta": 123.11}, "sites": [["Li", "2a", 0, 0, 0], ["La", "4e", 0.2098, 0.0946, 0.7453], ["Np", "2d", 0.5, 0, 0.5], ["S", "4e", 0.1258, 0.1832, 0.4421], ["S", "4e", 0.2586, 0.6943, 0.4361], ["S", "4e", 0.3743, 0.0396, 0.2462]]}}, "values": {"formation_energy_eV_per_atom": -2.01, "energy_above_hull_meV_per_atom": 85, "cohesive_energy_eV_per_atom": 5.16, "band_gap_eV": 0.84, "gap_is_direct": false, "least_direct_gap_eV": 0.88, "density_g_per_cm3": 5.03, "volume_Å3_per_atom": 23.59, "magnetic_order": "antiferromagnetic", "kind_of_order_is_decided_in_this_method": false, "net_moment_μB_per_formula_unit": 0.0, "formation_energy_with_spin_orbit_eV_per_atom": -2.022, "band_gap_with_spin_orbit_eV": 0.8, "dimensions_of_bonding": 3, "is_polar": false, "nearest_neighbours_Å": {"Np–S": 2.56, "Li–S": 2.57, "La–S": 2.9}, "neighbours": {"Li": "6 S (2 at 2.57, 2 at 2.62 and 2 at 2.69 Å) [LiS₆ octahedron, angles 86 to 94°]", "La": "8 S at 2.90 to 3.49 Å [1 more S at 4.09 Å]", "Np": "6 S (2 at 2.56, 2 at 2.59 and 2 at 2.64 Å) [NpS₆ octahedron]", "S1": "1 Np at 2.59 Å, 1 Li at 2.69 Å and 3 La (1 at 2.92, 1 at 3.10 and 1 at 3.27 Å)", "S2": "1 Li at 2.62 Å, 1 Np at 2.64 Å and 3 La (1 at 2.93, 1 at 3.08 and 1 at 3.49 Å)", "S3": "1 Np at 2.56 Å, 1 Li at 2.57 Å and 2 La at 2.90 and 2.91 Å"}, "shortest_distances_of_other_pairs_Å": {"Li–La": 3.81, "La–Np": 3.86}, "lowest_mixture_of_other_formulas": [{"formula": "La2NpS5", "space_group": "Pnma", "share_of_atoms": 0.6, "formation_energy_eV_per_atom": -2.336, "structure_is_by_analogy": true}, {"formula": "LaS2", "space_group": "Pnma", "share_of_atoms": 0.15, "formation_energy_eV_per_atom": -2.15, "structure_is_from": "the Materials Project"}, {"formula": "Li2S", "space_group": "Fm-3m", "share_of_atoms": 0.15, "formation_energy_eV_per_atom": -1.511, "structure_is_from": "the Materials Project"}, {"formula": "NpS3", "space_group": "P2_1/m", "share_of_atoms": 0.1, "formation_energy_eV_per_atom": -1.451, "structure_is_by_analogy": true}], "energy_above_that_mixture_meV_per_atom": 85}, "notes_on_the_results": {"notes": ["The lowest orders that were compared lie within 1 meV per magnetic atom of each other, so in this method the crystal would order only below about 10 K, if at all, unless other pairs of spins couple more strongly.", "Through its 6 S, Li shares faces with 2 La, edges with 4 La, and corners with 2 La and 6 Np. Through its 8 S, La shares faces with 1 Li and 1 Np, edges with 2 Li, 4 La and 2 Np, and corners with 1 Li, 6 La and 1 Np. Through its 6 S, Np shares faces with 2 La, edges with 4 La, and corners with 6 Li and 2 La.", "The magnetic order is undecided, since the lowest states are too close to rank with confidence.", "The gap depends on the order: in r²SCAN and on the same k-points, another state, with a net moment of 2.0 μB per formula unit, has a gap that is 0.18 eV narrower.", "Its gap is called direct or indirect in the zone of the magnetic cell, which is twice as large as the crystal's primitive cell and folds its bands. r²SCAN puts the filled 5f levels of neptunium too high and the empty ones too low, so the real gap may be much wider than r²SCAN's."]}, "run_times": {"relaxation_and_ground_state": ["The learned potential PET-OMat, first guess at the structure, which DFT may not use (20 atoms): 14 s on 4 vCPUs (Intel Xeon).", "r²SCAN single point, 2 runs (20 atoms): 22 s (48 k-points, light settings) and 98 s (24 k-points, spin-polarised) on 4 vCPUs (Intel Xeon).", "r²SCAN single point, 15 runs (spin-polarised): from 25 s (20 atoms, 48 k-points, light settings) to 10 min (40 atoms, 45 k-points) on 16 vCPUs, summing to 38 min.", "r²SCAN relaxation (20 atoms, 48 k-points, spin-polarised, 8 steps): 5.8 min on 16 vCPUs (Intel Xeon).", "r²SCAN single point with band energies, 3 runs (40 atoms, spin-polarised): from 3.8 min (12 k-points, bands at 13 k-points) to 10 min (45 k-points, bands at 111 k-points) on 16 vCPUs (Intel Xeon), summing to 20 min.", "r²SCAN+SOC single point with band energies (40 atoms, 12 k-points, bands at 13 k-points): 52 min on 16 vCPUs (Intel Xeon).", "Together these used 31 vCPU-hours."]}}